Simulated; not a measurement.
{"formula": "ZnO", "space_group": "P6_3mc", "property": "the optical frequencies, with the atoms that move in each", "method": {"name": "lattice dynamics at Γ, starting from the crystal as relaxed in revPBE+D3", "program": "our DFT code", "run_in": "revPBE+D3", "as_run": ["Our DFT code calculated the vibrations at Γ by perturbation theory in revPBE+D3, for the relaxed crystal."], "in_general": "The harmonic frequencies at the zone centre of the primitive cell are calculated in the ground state's own method and magnetic order, for a metal or an insulator. They leave out the longitudinal shift, anharmonicity and the rest of the zone, so they can't show that a crystal is stable. Against 15 or more crystals' measurements, r²SCAN's and HSE06's highest frequency was typically 2 or 3% off, more if soft. Our DFT code gives the force constants, or VASP the forces on displaced atoms, from which our own scripts take them. The scripts impose the crystal's symmetry and the acoustic sum rule, and find the modes."}, "notes": ["Our DFT code calculated the vibrations at Γ by perturbation theory in revPBE+D3, for the relaxed crystal."], "structure": {"cell": {"a": 3.256, "c": 5.262}, "sites": [["Zn", "2b", "1/3", "2/3", 0], ["O", "2b", "1/3", "2/3", 0.3787]], "relaxed_in": "revPBE+D3", "starting_structure": "a measured one from the Crystallography Open Database"}, "values": {"lowest_optical_vibration_at_Γ_in_cm⁻¹": 84, "highest_vibration_at_Γ_without_the_longitudinal_shift_in_cm⁻¹": 527}, "notes_on_the_results": {"notes": ["Optical vibrations at Γ in cm⁻¹, each with the element that has the largest share of its kinetic energy: 84 (×2, 85% Zn), 251 (98% Zn), 365 (80% O), 383 (×2, 80% O), 415 (×2, 85% O), 527 (98% O). In a polar crystal these are the transverse frequencies.", "Each element's frequency in cm⁻¹, if one of its atoms moved in every primitive cell, all in step, with the other atoms held, as a root mean square over sites and directions: Zn 188 and O 390. That leaves out the forces between an atom and its own copies, the nearest 3.3 Å away, so an atom that moved alone could be far faster. The root mean square of all the frequencies at Γ, with the three acoustic ones as zero, is 306 cm⁻¹."]}, "run_times": {"this_calculation": ["Our DFT code, revPBE+D3 DFPT Γ-point phonons with their ground state (4 atoms, 600 k-points): 20 s on 4 vCPUs (Intel Xeon)."]}}